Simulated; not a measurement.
{"formula": "KZnBe3F9", "space_group": "P-6c2", "property": "surface energy and band edges", "of": {"face": "(1 1 -2 1)", "terminations": ["F, with KZn at 0.13 Å beneath it as cut", "2 F, with Be at 0.40 Å beneath it as cut"]}, "method": {"name": "r²SCAN on a slab", "program": "dft"}, "notes": ["The cut parts a slightly buckled plane of atoms, and a face that ends in the whole plane can have very different values.", "The cut breaks 10.4 K–F (2.71 to 3.44 Å), 4.3 Zn–F (2.02 Å) and 3.5 Be–F (1.57 to 1.58 Å) bonds per nm², for the two new faces together.", "The slab's two sides differ, so its energy and stress are their means, and any pair of numbers is in the order of the terminations.", "The slab is bare and stoichiometric. A learned potential (PET-OMat) chose its cut.", "The remaining notes are on the crystal's structure and ground state.", "The gap of a halide in r²SCAN is typically 25 to 35% too narrow, by our tests."], "caution": "Some of these results are doubtful; see the notes after them.", "values": {"mean_surface_energy_J_per_m2": null, "ionisation_energy_eV": null, "electron_affinity_eV": null}, "structure": {"cell": {"a": 6.566, "c": 9.635}, "sites": [["K", "2a", 0, 0, 0], ["Zn", "2c", "1/3", "2/3", 0], ["Be", "6k", 0.4475, 0.0555, 0.25], ["F", "6k", 0.4237, 0.2833, 0.25], ["F", "12l", 0.0822, 0.4094, 0.1182]], "relaxed_in": "r²SCAN", "starting_structure": "a measured one from the Crystallography Open Database", "slab": {"atoms": 168, "thickness_A": 18.6, "surface_cell": {"a": 11.37, "b": 11.66, "gamma": 60.8}}}, "ground_state": {"method": "r²SCAN", "program": "dft", "energy_above_hull_meV_per_atom": 0, "magnetic_order": "none"}, "notes_on_the_results": {"notes": ["As cut, the slab has an electric field inside, from a polar cut or from charge that passes between its sides, and it wasn't relaxed. Another termination of this face needn't have one. Such a field tilts a slab's levels, and makes its energy depend on its thickness. So its figures are unreliable, and none is given as a value."], "on_the_method": {"known_error": "None applies, since it gives no value."}}, "run_times": {"this_property": ["The learned potential PET-OMat, first guess at the structure, which DFT may not use (28 atoms): 14 s on 4 vCPUs (AMD EPYC).", "The learned potential PET-OMat, screening and relaxations of candidate slabs, 7 runs: from 96 s (at most 128 atoms, 1 face) to 8.6 min (at most 128 atoms, 9 faces) on 16 vCPUs, summing to 31 min.", "r²SCAN single point, 21 runs: from 25 s (56 atoms, 24 k-points) to 33 min (168 atoms, 25 k-points, cell with vacuum) on 16 vCPUs, summing to 83 min.", "r²SCAN single point, 5 runs (28 atoms): from 34 s (48 k-points) to 49 s (56 k-points) on 4 vCPUs (Intel Xeon), summing to 3.5 min.", "r²SCAN relaxation in a fixed cell, 5 runs (cell with vacuum): from 60 s (112 atoms, 4 k-points, 6 steps) to 2.7 min (168 atoms, 4 k-points, 8 steps) on 16 vCPUs, summing to 9.1 min.", "r²SCAN single point with band energies, 2 runs (168 atoms, 6 k-points, bands at 12 k-points, cell with vacuum): 4.2 to 6.0 min each on 16 vCPUs (Intel Xeon).", "r²SCAN single point with band energies, 2 runs (28 atoms, bands at 1 k-point): 12 s (18 k-points) and 16 s (48 k-points) on 4 vCPUs (Intel Xeon).", "HSE06 single point with band energies (28 atoms, 18 k-points, bands at 1 k-point): 26 s on 16 vCPUs (Intel Xeon).", "HSE06 single point, 2 runs (112 atoms, 4 k-points, cell with vacuum): 3.6 to 5.3 min each on 16 vCPUs (Intel Xeon).", "Together these used 38 vCPU-hours.", "These runs were for 9 cuts of its faces together."]}}